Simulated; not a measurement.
{"formula": "Pr2MgGe2", "space_group": "P4/mbm", "property": "orbital make-up of the electronic states", "method": {"name": "r²SCAN, with Löwdin's projections of the states", "program": "our DFT code", "known_error": "In our tests on 61 crystals, our DFT code and VASP agreed within 0.05 eV on a centre and 1 point on a share nine times in ten, but another choice of orbitals often changes a share by 10 to 60% of itself, and typically moves a centre by 0.1 eV, or by 0.3 for an early metal's d and 0.7 for a metal's p."}, "notes": ["Our DFT code projects the states on free atoms' orbitals, made orthogonal by Löwdin's method, and our own script averages over energy, so counts and shares are approximate.", "A shell's centre is the mean energy of the middle 80% of its filled states, over all its element's atoms, and its marks are the means around their 10% and 90% points. Its count includes its share of the bonds, so a formally empty shell has one too.", "Energies are from the Fermi level, and states are counted down to −17 eV. A shell may have gaps between its marks, so its centre is a mean and needn't be a level. Weight in a distant band can pull a mark far out, and the centre too.", "Densities of states are of both spins, and are converged to about 5%, except beside narrow peaks and in dips. Those at the Fermi level are averaged over about 0.1 eV, so beside a steep edge they take in its tail.", "The rest of the states lies in shells that aren't named, such as most elements' outer s, or in no orbital, as between the atoms. Most metals' empty p shells aren't projected on, so their neighbours' counts and shares take in part of that weight.", "The d shell of Pr is wide enough to take in part of the neighbours' states, so its weight in the filled states and at the Fermi level can be too high.", "The remaining notes are on the crystal's structure and ground state.", "Pr is calculated as trivalent, with its 4f electrons held in the core, so their moment and levels are left out. Its PAW file is pslibrary's, regenerated with an added f projector that was set by agreement with VASP."], "structure": {"cell": {"a": 7.517, "c": 4.433}, "sites": [["Pr", "4g", 0.1793, 0.6793, 0], ["Mg", "2b", 0, 0, 0.5], ["Ge", "4h", 0.3809, 0.8809, 0.5]], "relaxed_in": "r²SCAN", "starting_structure": "a measured one from the Crystallography Open Database"}, "values": {"filled_shells": {"Pr 5d": {"electrons_per_atom": 2.3, "centre_eV": -1.83, "lower_mark_eV": -6.2, "upper_mark_eV": -0.4}, "Ge 4s": {"electrons_per_atom": 1.4, "centre_eV": -8.34, "lower_mark_eV": -9.7, "upper_mark_eV": -5.8}, "Ge 4p": {"electrons_per_atom": 3.1, "centre_eV": -2.22, "lower_mark_eV": -4.6, "upper_mark_eV": -0.8}}, "states_at_the_fermi_level_per_eV_per_atom": 0.35, "mean_states_per_eV_per_atom_in_ranges_from_the_fermi_level": {"−1.5 to 0 eV": 0.63, "−0.3 to 0 eV": 0.31, "0 to 0.3 eV": 0.3, "0 to 1.5 eV": 0.41}, "shares_at_the_fermi_level_percent": {"Pr 5d": 69, "Ge 4p": 17, "the rest": 14}, "states_at_the_fermi_level_per_eV_per_atom_of_its_element": {"Pr 5d": 0.6, "Ge 4s": 0.002, "Ge 4p": 0.15}}, "ground_state": {"method": "r²SCAN", "program": "our DFT code", "energy_above_hull_meV_per_atom": 0, "magnetic_order_without_4f_moments": "none"}, "notes_on_the_results": {"notes": ["Within 1.5 eV of the Fermi level the density of states, per eV and atom and averaged over about 0.1 eV, is highest (0.91) at −1.00 eV. It stays above half of that from −2.78 to −0.43 eV, which reaches beyond those 1.5 eV. Within 1.5 eV of the Fermi level it is lowest (0.22) at +0.65 eV."]}, "run_times": {"this_property": ["Our DFT code, r²SCAN single point with density of states (10 atoms, 200 k-points, 1,215-point k-mesh for the density of states): 18 s on 16 vCPUs (AMD EPYC)."]}}